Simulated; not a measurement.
{"formula": "HfC", "space_group": "Fm-3m", "property": "surface energy and work function", "of": {"face": "(1 0 0)", "termination": "HfC, with HfC at 2.32 Å beneath it as cut"}, "method": {"name": "r²SCAN on a slab", "program": "dft", "known_error": "In our r²SCAN tests, work functions were 0.2 eV too low on average and up to 0.7 (37 faces of 16 crystals), and five elements' mean surface energies within 21% of measurement; compounds' are untested."}, "notes": ["The surface stress is rough: in our test on one face of a metal, it went from 0.8 to 1.9 N/m with the mesh and the thickness.", "The cut breaks 37.1 Hf–Hf (3.28 Å) and 18.6 Hf–C (2.32 Å) bonds per nm², for the two new faces together.", "The slab is bare and stoichiometric. A learned potential (PET-OMat) chose its cut and starting positions, from which r²SCAN relaxed it. A reconstruction may have been missed, and no other thickness was tried.", "The values leave out spin–orbit coupling."], "values": {"surface_energy_J_per_m2": 1.86, "work_function_eV": 4.16, "tensile_surface_stress_averaged_over_directions_N_per_m": 3.4, "outer_atoms_move_out_from_slab_middle_A": {"Hf": -0.08, "C": -0.01}}, "measured": ["Measured on HfC (phase not stated): mean surface energy 1.825 J/m² (1773 K, multiphase equilibrium).", "Measured: work function 3.26 eV (single crystal, (100) face, emitter tip, from Fowler-Nordheim slope and energy distribution, field emission).", "Measured: work function 3.26 eV (single crystal, (100) face, cold field emission tip, from FN slope and energy distribution, field emission FN plot)."], "structure": {"cell": {"a": 4.641}, "sites": [["Hf", "4a", 0, 0, 0], ["C", "4b", 0.5, 0.5, 0.5]], "relaxed_in": "r²SCAN", "starting_structure": "a calculated one from the Materials Project", "slab": {"atoms": 14, "thickness_A": 16.2, "surface_cell": {"a": 3.28, "b": 3.28, "gamma": 90.0}}}, "ground_state": {"method": "r²SCAN", "program": "dft", "energy_above_hull_meV_per_atom": 0, "magnetic_order": "none"}, "run_times": {"this_property": ["The learned potential PET-OMat, screening and relaxations of candidate slabs, 3 runs (at most 112 atoms): from 22 s (1 face) to 44 s (7 faces) on 16 vCPUs (AMD EPYC), summing to 89 s.", "r²SCAN relaxation in a fixed cell, 4 runs (cell with vacuum): from 17 s (14 atoms, 121 k-points, 4 steps) to 6.7 min (40 atoms, 48 k-points, 5 steps) on 16 vCPUs, summing to 11 min.", "r²SCAN single point, 5 runs: from 32 s (2 atoms, 8,092 k-points) to 2.0 min (4 atoms, 4,250 k-points) on 4 vCPUs (Intel Xeon), summing to 6.8 min.", "r²SCAN single point, 3 runs (cell with vacuum): from 52 s (40 atoms, 108 k-points) to 92 s (24 atoms, 170 k-points) on 16 vCPUs, summing to 3.3 min.", "Together these used 4.5 vCPU-hours.", "These runs were for 4 cuts of its faces together."]}}